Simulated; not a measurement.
{"formula": "InGaNpCl6", "space_group": "P4_2nm", "property": "relaxed structure and formation energy", "method": {"name": "r²SCAN+U (U = 1 eV on Np)", "program": "dft", "known_error": "On 18 oxides and halides of Np and Pu in our tests, each left out of the fit of its elements' energies, it missed measured formation enthalpies by 0.04 eV per atom on average, but, partly against estimated enthalpies, it put some halides 0.05 to 0.27 too low."}, "notes": ["A learned potential took the relaxation's first steps, and DFT finished it. No distortion of lower symmetry was looked for, except any that an order of spins or orbitals brings, so the crystal may be unstable against one.", "The values with spin–orbit coupling rest on a further run, with no atom moved and the spins started along c. All the others leave it out.", "The hull is built from a list of measured and predicted phases of these elements, in the same method. Most of those were relaxed by a learned potential and then loosely by DFT, which in a few left the potential's cell as it was.", "The energies of the metals with a U, and of O₂, F₂ and Cl₂, each have a shift that is fitted to measured formation enthalpies.", "In our tests on halides, partly against estimated enthalpies, the method favoured trivalent Np too much, by up to 0.25 eV per atom, which bears on the energy above the hull.", "A label such as Cl1 counts that element's sites, in the structure's order.", "Our list of phases has no other structure of this formula, so none was compared.", "The moments on neptunium are the spins alone, without the orbital moment, which opposes the spin and is usually as large or larger. The real moments on neptunium, and their order, may be quite different, or they may vanish.", "Neptunium has no stable isotope, so this crystal is radioactive.", "Its gap is called direct or indirect in the zone of the magnetic cell, which is twice as large as the crystal's primitive cell and folds its bands.", "The formation energy isn't corrected for spin–orbit coupling.", "In our tests on NpO₂ and PuO₂, the gap in r²SCAN+U was 0.9 to 1.4 eV too narrow (against the measured gaps in McCleskey et al., J. Appl. Phys. 113, 013515, 2013).", "r²SCAN+U can choose the wrong magnetic order, or give one to a crystal that really has none."], "caution": "Some of these results are doubtful; see the notes after them.", "structure": {"cell": {"a": 6.948, "c": 12.878}, "sites": [["In", "2a", 0, 0, 0], ["Ga", "2a", 0, 0, 0.3338], ["Np", "2a", 0, 0, 0.6614], ["Cl", "4c", 0.1776, 0.1776, 0.5066], ["Cl", "4c", 0.1873, 0.1873, 0.8069], ["Cl", "4c", 0.2356, 0.2356, 0.1655]], "relaxed_in": "r²SCAN+U (U = 1 eV on Np)", "before_relaxation": {"source": "a calculated one from the Alexandria database", "space_group": "P4_2nm", "cell": {"a": 6.94, "c": 13.096}, "sites": [["In", "2a", 0, 0, 0], ["Ga", "2a", 0, 0, 0.337], ["Np", "2a", 0, 0, 0.664], ["Cl", "4c", 0.1773, 0.1773, 0.5117], ["Cl", "4c", 0.1865, 0.1865, 0.8082], ["Cl", "4c", 0.2344, 0.2344, 0.1683]]}}, "values": {"formation_energy_eV_per_atom": -1.536, "energy_above_hull_meV_per_atom": 192, "band_gap_eV": 1.2, "gap_is_direct": false, "least_direct_gap_eV": 1.23, "density_g_per_cm3": 3.39, "volume_Å3_per_atom": 34.53, "magnetic_order": "antiferromagnetic", "kind_of_order_is_decided_in_this_method": false, "net_moment_μB_per_formula_unit": 0.0, "band_gap_with_spin_orbit_eV": 1.18, "dimensions_of_bonding": 3, "is_polar": true, "nearest_neighbours_Å": {"Np–Cl": 2.6, "Ga–Cl": 2.83, "In–Cl": 3.09}, "neighbours": {"In": "6 Cl (2 at 3.09, 2 at 3.15 and 2 at 3.17 Å) [InCl₆ octahedron, angles 73 to 96°]", "Ga": "6 Cl (2 at 2.83, 2 at 3.09 and 2 at 3.17 Å) [GaCl₆ octahedron, uneven bonds, angles 76 to 95°]", "Np": "6 Cl (2 at 2.60, 2 at 2.63 and 2 at 2.65 Å) [NpCl₆ octahedron, angles 82 to 94°]", "Cl1": "1 Np at 2.65 Å, 1 Ga at 2.83 Å and 1 In at 3.17 Å", "Cl2": "1 Np at 2.63 Å, 1 Ga at 3.09 Å and 1 In at 3.09 Å", "Cl3": "1 Np at 2.60 Å, 1 In at 3.15 Å and 1 Ga at 3.17 Å"}, "lowest_mixture_of_other_formulas": [{"formula": "InGaCl3", "space_group": "P2_1/c", "share_of_atoms": 0.556, "formation_energy_eV_per_atom": -1.141, "structure_is_from": "OQMD"}, {"formula": "NpCl3", "space_group": "P6_3/m", "share_of_atoms": 0.444, "formation_energy_eV_per_atom": -2.461, "structure_is_from": "the Materials Project"}], "energy_above_that_mixture_meV_per_atom": 192}, "notes_on_the_results": {"notes": ["The lowest orders that were compared lie within 1 meV per magnetic atom of each other, so in this method the crystal would order only below about 10 K, if at all, unless other pairs of spins couple more strongly.", "Through its 6 Cl, In shares edges with 1 Ga and 1 Np, and corners with 4 Ga and 4 Np. Through its 6 Cl, Ga shares edges with 1 In and 1 Np, and corners with 4 In and 4 Np. Through its 6 Cl, Np shares edges with 1 In and 1 Ga, and corners with 4 In and 4 Ga.", "The formation energy is relative to tetragonal In, α-Ga, Np's fitted energy and Cl₂'s fitted energy.", "The magnetic order is undecided, since the lowest states are too close to rank with confidence.", "The gap depends on the order: in r²SCAN+U and on the same k-points, another state, with a net moment of 3.0 μB per formula unit, has a gap that is 0.15 eV narrower.", "Occupations of the f shells' natural orbitals, out of 1 for each spin, with U = 1 eV on Np: Np, majority 1.00 × 3, 0.17, 0.15, 0.14, 0.00 and minority 0.10 × 2, 0.09, 0.03 × 3, 0.00. These 5f orbitals are found without spin–orbit coupling, which would mix them, so the real states are combinations of them.", "The electrons with a U may settle in several states, and this is the lowest that a search found in this cell."]}, "run_times": {"relaxation_and_ground_state": ["The learned potential PET-OMat, first guess at the structure, which DFT may not use (18 atoms): 9 s on 4 vCPUs (Intel Xeon).", "r²SCAN+U single point, 11 runs: from 76 s (18 atoms, 16 k-points, spin-polarised, light settings) to 1.9 min (18 atoms, 16 k-points, spin-polarised) on 4 vCPUs (Intel Xeon), summing to 18 min.", "r²SCAN+U single point, 3 runs (36 atoms, spin-polarised, light settings): from 32 s to 68 s (both of those: 8 k-points) on 16 vCPUs (Intel Xeon), summing to 2.5 min.", "r²SCAN+U search for the lowest filling of the orbitals, 2 runs (spin-polarised, light settings): 52 s (18 atoms, 8 k-points) and 1.9 min (36 atoms, 9 k-points) on 4 vCPUs (Intel Xeon).", "r²SCAN+U relaxation, 4 runs (spin-polarised): from 2.2 min (18 atoms, 16 k-points, 11 steps) to 4.2 min (36 atoms, 32 k-points, 2 steps) on 16 vCPUs (Intel Xeon), summing to 12 min.", "r²SCAN+U single point with band energies, 3 runs (36 atoms, spin-polarised): from 2.4 min (32 k-points, bands at 10 k-points) to 6.4 min (32 k-points, bands at 31 k-points) on 16 vCPUs (Intel Xeon), summing to 12 min.", "r²SCAN+U+SOC single point with band energies (36 atoms, 9 k-points, bands at 10 k-points): 13 min on 32 vCPUs (Intel Xeon).", "Together these used 15 vCPU-hours."]}}